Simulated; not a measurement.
{"what": "The passage of one Fe atom through monolayer 1T-HfS₂ with two S vacancies, one in each face and as close as they can be.", "series": ["Metals through monolayer 1T-HfS₂ with two S vacancies, one in each face and as close as they can be (the metal changes)", "Fe through openings in monolayer 1T-HfS₂ (the opening changes)", "Fe through sheets with two chalcogen vacancies, one in each face and as close as they can be (the sheet changes)"], "method": "Plane-wave PAW DFT in our DFT code, with a smooth cutoff about 510 eV, Gaussian smearing of 0.01 eV, a dipole correction and a search for lower electronic states at each minimum and top. Structures, and every value that names no other method, are from r²SCAN+rVV10 on Γ alone, at its own lattice constant. The values of HSE06+rVV10, rev-vdW-DF2, RPBE are single points at those structures, and not their own minima or saddles. HSE06's rVV10 has our DFT code's own fitted damping. RPBE has no dispersion. VASP 6.6.1 repeated r²SCAN+rVV10's single points with its own PAW datasets, at 600 eV. Each value under energies includes the change that r²SCAN+rVV10 gave on a Γ-centred 3×3 k-mesh. The periodic cell is neutral, with one guest, and the sheet free-standing, with no substrate, metal film or field. Energies are static, with no zero-point or thermal terms, and with collinear spin and no spin–orbit coupling.", "search": "The learned potential PET-MAD-S 1.6 proposed the structures: it dropped the atom on up to ten spots of each face (or of one, where they're alike) and put it at 16 random places in the sheet, all within 3.4 Å of the defect's middle, and relaxed 10 ways through, of which 3 had their minima relaxed in DFT. The minima and tops given here were then relaxed in r²SCAN+rVV10, with every atom free and the cell fixed, the tops by a climbing elastic band. The atom was also dropped into the widest channel in r²SCAN+rVV10 itself. The path is the lowest over all those hops, which may be joined through copies by symmetry. Hops that looked far lower than the highest weren't climbed. No path was tried on which the atom stays behind in place of one of the sheet's, so a lower route may exist. Bands were split at their relaxed dips, which then count as stops.", "lab_check": "The barriers are unchecked, as we found no measured one for a metal's passage through a known opening. Against related measurements, mostly on supported sheets or bulk crystals, r²SCAN+rVV10 missed two of our marks. Taking a top under the free atom's energy plus 0.3 eV as passable, it gave 4 of 5 reported outcomes (3 of them inferred with DFT's help), but not the only one that was blocked, Au at bilayer silica. For K on graphene it gave a binding 46% (0.46 eV) stronger, and a height just over 7% lower, than those on graphite, against marks of 25% and 7%. It met our marks on 6 bond lengths in graphene's holes (1.2% off on average; 4 are EXAFS fits of N-doped carbon powders) and on adatoms' sites and magnetism (5 of 6 right, but not Co's site).", "known_errors": "The search can miss a lower path or minimum. A second one, with other random starts and twice the effort, moved 5 of 58 random cases' barriers by over 0.1 eV: one down by 0.4 eV (53%), and four up by 8 to 14%. Another learned potential led DFT to a barrier over 0.1 eV lower in 2 of 27 (by 4 to 5%), and to such a deeper minimum in 1 of 28 (by 7% of its binding). Cells about twice as large moved 10 barriers by 0.05 eV on average (1.5% of their mean, but 45% of the smallest), and their binding energies by up to 7%, though the cases that depend most on the k-mesh weren't among them. In 4 cases VASP, on the same structures, differed by up to 0.02 eV in the barrier (at most 8%) and up to 0.13 eV in the binding energy (29% of that one).", "definitions": "A minimum counts if the guest has pulled none of the sheet's atoms from its place and lies within 4.2 Å of the defect's axis, or else only where no other was found. A landing is the lowest such one that an atom dropped from that side relaxed into, which can lie within the sheet, or at which the proposed paths stopped at over 1.9 Å from the middle on that side, if the way from there has the same top. A barrier is the path's top over that landing, so it leaves out the energy to get away again afterwards. The binding energy is the free atom's and the empty sheet's, less that of the deepest minimum that counts, which needn't lie on the path. A height is over the sheet's middle plane, as that lies about the atom. The solid metal is bcc Fe.", "empty_sheet": {"cell": "Hf16S30", "unstrained_lattice_constant_A": 3.633, "faces_are_alike": true, "widest_straight_channel_radius_to_the_nuclei_A": 2.2, "cell_moment_muB": {"r²SCAN+rVV10": 2.0, "HSE06+rVV10": 2.0, "rev-vdW-DF2": 2.0, "RPBE": 2.0, "r²SCAN+rVV10 in VASP": 2.0}, "about_the_moments": "On the finer k-mesh r²SCAN+rVV10 gives the cell 1.78 μB, so these moments, and the splitting of any levels, come partly from the coarser one.", "highest_filled_and_lowest_empty_level_from_the_upper_vacuum_eV": {"r²SCAN+rVV10": [-5.05, -4.95], "HSE06+rVV10": [-5.07, -4.81]}, "about": "This is the lowest form that was found from starts near the plain cut. One whose atoms have hopped to other sites could be lower.", "largest_move_as_the_opening_relaxed_A": 0.38}, "free_atom_moment_muB": {"r²SCAN+rVV10": 4.0, "HSE06+rVV10": 4.0, "rev-vdW-DF2": 4.0, "RPBE": 4.0, "r²SCAN+rVV10 in VASP": 4.0}, "energies": {"barrier_from_above_eV": {"r²SCAN+rVV10": 1.59, "HSE06+rVV10": 1.68, "rev-vdW-DF2": 1.3, "RPBE": 1.56, "r²SCAN+rVV10 in VASP": 1.57}, "binding_energy_eV": {"r²SCAN+rVV10": 4.24, "HSE06+rVV10": 3.42, "rev-vdW-DF2": 4.31, "RPBE": 3.63, "r²SCAN+rVV10 in VASP": 4.27}, "top_over_the_free_atom_eV": {"r²SCAN+rVV10": -2.65, "HSE06+rVV10": -1.74, "rev-vdW-DF2": -3.02, "RPBE": -2.07, "r²SCAN+rVV10 in VASP": -2.7}, "deepest_minimum_over_the_solid_metal_eV": {"r²SCAN+rVV10": 0.65}, "top_over_the_solid_metal_eV": {"r²SCAN+rVV10": 2.23}, "deepest_minimum_over_an_adatom_on_the_perfect_sheet_eV": {"r²SCAN+rVV10": -0.63, "HSE06+rVV10": -0.73, "rev-vdW-DF2": -0.41, "RPBE": -0.42}, "top_over_an_adatom_on_the_perfect_sheet_eV": {"r²SCAN+rVV10": 0.96, "HSE06+rVV10": 0.94, "rev-vdW-DF2": 0.89, "RPBE": 1.14}}, "agreement": {"barrier_from_above": "The 4 functionals span 0.38 eV (24% of r²SCAN+rVV10's value), and agree on the sign.", "binding_energy": "The 4 functionals span 0.89 eV (21% of r²SCAN+rVV10's value), and agree on the sign.", "top_over_the_free_atom": "The 4 functionals span 1.28 eV (48% of r²SCAN+rVV10's value), and agree on the sign."}, "rates": {"about": "log₁₀ of the passages a second of an atom at the upper landing, by Arrhenius's law with an assumed, and not calculated, attempt frequency of 10¹³ per second. It leaves out getting away on the far side, and the atom's leaving by easier ways.", "at_100_C": {"r²SCAN+rVV10": -8.5, "HSE06+rVV10": -9.7, "rev-vdW-DF2": -4.6, "RPBE": -8.1, "spread_in_decades": 5.1}, "at_400_C": {"r²SCAN+rVV10": 1.1, "HSE06+rVV10": 0.4, "rev-vdW-DF2": 3.3, "RPBE": 1.3, "spread_in_decades": 2.8}}, "landing_from_above": {"height_A": 1.35, "nearest_neighbours_A": {"S": [2.25, 2.25], "Hf": [2.63, 2.63, 2.77]}, "guest_hirshfeld_moment_muB": 2.48, "guest_bader_charge_e": -0.28, "largest_move_of_a_sheet_atom_A": 0.18, "cell_moment_muB": {"r²SCAN+rVV10": 2.0, "HSE06+rVV10": 2.0, "rev-vdW-DF2": 2.0, "RPBE": 2.0, "r²SCAN+rVV10 in VASP": 2.0}, "highest_filled_and_lowest_empty_level_from_the_upper_vacuum_eV": {"r²SCAN+rVV10": [-5.01, -4.9], "HSE06+rVV10": [-5.02, -4.75]}}, "top_of_the_path": {"height_A": -0.06, "nearest_neighbours_A": {"S": [2.4, 2.4], "Hf": [2.5, 2.5, 2.52]}, "guest_hirshfeld_moment_muB": 2.44, "guest_bader_charge_e": -0.33, "largest_move_of_a_sheet_atom_A": 0.22, "cell_moment_muB": {"r²SCAN+rVV10": 2.0, "HSE06+rVV10": 2.0, "rev-vdW-DF2": 2.0, "RPBE": 2.0, "r²SCAN+rVV10 in VASP": 2.0}, "highest_filled_and_lowest_empty_level_from_the_upper_vacuum_eV": {"r²SCAN+rVV10": [-5.13, -4.99], "HSE06+rVV10": [-5.12, -4.81]}, "energy_of_bending_the_sheet_alone_eV": 0.32}, "path": {"about": "From above to below, in r²SCAN+rVV10, without the finer mesh. Energies count from the landing from above, and the images' include the smearing's entropy.", "steps": [{"minimum_eV": 0.0, "height_A": 1.35, "nearest_neighbours_A": {"S": [2.25, 2.25], "Hf": [2.63, 2.63, 2.77]}}, {"hop": "climbed", "top_eV": 1.54, "images_height_A": [1.35, 0.77, -0.06, -0.97, -1.63, -1.75, -1.81, -1.87, -1.91], "images_eV": [0.0, 0.55, 1.54, 1.37, 0.88, 0.88, 0.79, 0.75, 0.55], "images_cell_moment_muB": [2.0, 2.0, 2.0, 2.0, 2.0, 2.0, 0.0, 4.0, 4.0]}, {"minimum_eV": 0.55, "height_A": -1.91, "nearest_neighbours_A": {"S": [2.29, 2.32], "Hf": [2.63, 2.71, 3.02]}}, {"hop": "climbed", "top_eV": 0.85, "images_height_A": [-1.91, -1.87, -1.8, -1.8, -1.72, -1.59, -1.43, -1.35], "images_eV": [0.55, 0.69, 0.81, 0.79, 0.85, 0.74, 0.15, 0.0], "images_cell_moment_muB": [4.0, 4.0, 0.0, 0.0, 0.0, 0.0, 2.0, 2.0]}, {"minimum_eV": 0.0, "height_A": -1.35, "nearest_neighbours_A": {"S": [2.25, 2.25], "Hf": [2.63, 2.63, 2.77]}}], "crosses_this_far_from_the_axis_A": 1.0, "higher_paths_tops_eV": [1.82, 1.84, 1.84]}, "structures": {"about": "Cartesian positions in Å, from r²SCAN+rVV10, of the guest and of 24 of the sheet's atoms about its way.", "cell": [[14.533, 0.0, 0.0], [-7.267, 12.586, 0.0], [0.0, 0.0, 17.0]], "empty": ["Hf -1.06 1.83 0.00", "Hf -2.77 4.80 0.00", "S -0.89 3.70 1.48", "S -2.76 2.62 -1.48", "Hf 2.77 -4.80 0.00", "Hf 1.06 -1.83 0.00", "S 2.75 -2.62 1.48", "S 0.89 -3.70 -1.48", "Hf 2.98 1.72 -0.24", "S 4.49 0.56 1.36", "S 2.60 -0.50 -1.38", "Hf 0.92 4.74 -0.04", "S 2.73 3.61 1.36", "S 0.87 2.50 -1.38", "Hf 4.57 -1.57 -0.05", "S -4.68 -2.70 1.57", "Hf -4.57 1.57 0.05", "S -2.60 0.50 1.38", "S -4.49 -0.56 -1.36", "Hf -0.92 -4.74 0.05", "S 0.92 -5.75 1.47", "Hf -2.97 -1.72 0.24", "S -0.87 -2.50 1.38", "S -2.73 -3.61 -1.36"], "landing_from_above": ["Fe -0.68 -0.39 1.37", "Hf -0.96 1.80 -0.07", "Hf -2.77 4.77 -0.04", "S -0.90 3.67 1.44", "S -2.79 2.61 -1.49", "Hf 2.75 -4.79 -0.04", "Hf 1.07 -1.73 -0.07", "S 2.73 -2.61 1.44", "S 0.87 -3.73 -1.49", "Hf 2.84 1.64 -0.15", "S 4.47 0.52 1.39", "S 2.68 -0.51 -1.47", "Hf 0.92 4.76 -0.06", "S 2.69 3.61 1.39", "S 0.89 2.58 -1.47", "Hf 4.58 -1.59 -0.06", "S -4.61 -2.66 1.60", "Hf -4.54 1.58 0.03", "S -2.70 0.60 1.49", "S -4.46 -0.56 -1.35", "Hf -0.90 -4.72 0.03", "S 0.93 -5.76 1.45", "Hf -2.87 -1.66 0.25", "S -0.83 -2.64 1.49", "S -2.72 -3.59 -1.35"], "top_of_the_path": ["Fe -0.89 -0.51 -0.14", "Hf -1.02 1.98 -0.16", "Hf -2.78 4.81 0.05", "S -0.88 3.72 1.51", "S -2.86 2.73 -1.52", "Hf 2.77 -4.81 0.05", "Hf 1.20 -1.87 -0.16", "S 2.78 -2.62 1.51", "S 0.93 -3.84 -1.52", "Hf 2.93 1.69 -0.28", "S 4.44 0.57 1.36", "S 2.75 -0.51 -1.49", "Hf 0.94 4.78 -0.01", "S 2.71 3.57 1.36", "S 0.93 2.63 -1.49", "Hf 4.61 -1.58 -0.01", "S -4.71 -2.72 1.61", "Hf -4.54 1.56 0.00", "S -2.56 0.51 1.25", "S -4.58 -0.57 -1.40", "Hf -0.92 -4.72 0.00", "S 0.88 -5.75 1.48", "Hf -3.06 -1.76 0.15", "S -0.84 -2.47 1.25", "S -2.78 -3.69 -1.40"]}, "run_times": ["relaxation with r²SCAN+rVV10 in our DFT code (3 atoms): 8 s on 8 vCPUs (AMD EPYC).", "starting structures, relaxed by the learned potential PET-MAD-S 1.6 (46 atoms): 45 s on 4 vCPUs (AMD EPYC).", "r²SCAN+rVV10 relaxations in our DFT code, with searches for lower electronic states, 28 runs (46 to 47 atoms): 155 to 1,150 s each on 16 vCPUs (AMD EPYC, AMD EPYC 9755, Intel Xeon).", "a search for resting places and paths, by the learned potential PET-MAD-S 1.6 (47 atoms): 510 s on 8 vCPUs (Intel Xeon).", "r²SCAN+rVV10 climbing elastic band in our DFT code, with a search for lower electronic states at its top, 8 runs (47 atoms): 1,306 to 4,071 s each on 16 vCPUs (AMD EPYC, Intel Xeon).", "single points in our DFT code, with searches for lower electronic states, by r²SCAN+rVV10, rev-vdW-DF2, RPBE, 4 runs (1 to 47 atoms): 396 to 1,519 s each on 16 vCPUs (AMD EPYC, Intel Xeon).", "HSE06+rVV10 single point in our DFT code, started from r²SCAN+rVV10's, with searches for lower electronic states, 2 runs (47 atoms): 41 to 71 s each on one H100.", "single points in our DFT code, with searches for lower electronic states, by r²SCAN+rVV10 (46 atoms): 184 s on 16 vCPUs (AMD EPYC).", "HSE06+rVV10 single point in our DFT code, started from r²SCAN+rVV10's, with searches for lower electronic states (1 atoms): 28 s on one H200.", "HSE06+rVV10 single point in our DFT code, started from r²SCAN+rVV10's, with searches for lower electronic states (46 atoms): 2,508 s on 16 vCPUs (AMD EPYC).", "r²SCAN+rVV10 relaxation of the solid metal in our DFT code (1 atoms): 9 s on 8 vCPUs (AMD EPYC)."]}